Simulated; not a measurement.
{"formula": "Co3Al2Si", "space_group": "P4/mmm", "property": "magnetic ground state among collinear orders", "method": {"name": "r²SCAN", "program": "dft", "known_error": "On metals of V to Ni other than oxides and halides in our tests, it told rightly whether a magnet has a net moment or is an antiferromagnet in 82 of 96, made strong magnets' net moments 14% too large on average, and gave moments to 13 of 22 that have no magnetic order. Its competing phases and elements may have used one too. Put on one zero, their energies agreed within 0.13 meV per atom in nine of ten, but about one magnetic run in fifty ended in another state."}, "notes": ["The moments are spins alone, and a site's is that within a sphere whose radius is about 0.4 of its atom's shortest bond.", "A label such as Co1 counts that element's sites, in the structure's order.", "The polarisation is averaged over about 0.1 eV.", "Moments that are too large can reverse the polarisation's sign, as they do in iron.", "r²SCAN puts the magnetic metals Cr, Fe and Co too low in energy beside many of their compounds, so one that has been made can seem unstable, most of all where that element is among its competing phases.", "In our tests r²SCAN made most magnetic metals' net moments too large, a few by over half. A weak moment can be several times too large, and even a large one may not be real."], "caution": "Some of these results are doubtful; see the notes after them.", "structure": {"cell": {"a": 2.793, "c": 8.479}, "sites": [["Co", "1a", 0, 0, 0], ["Co", "2g", 0, 0, 0.3467], ["Al", "2h", 0.5, 0.5, 0.1679], ["Si", "1d", 0.5, 0.5, 0.5]], "relaxed_in": "r²SCAN", "starting_structure": "a calculated one from the Alexandria database"}, "values": {"magnetic_order": "ferromagnetic", "kind_of_order_is_decided_in_this_method": true, "net_moment_μB_per_formula_unit": 1.44, "magnetisation_T": 0.25, "site_moments_μB": {"Co1": 0.41, "Co2": 0.69}, "spin_polarisation_at_fermi_level_percent": 62, "list_of_orders": [{"order": "parallel spins", "energy_meV_per_magnetic_atom": 0}, {"order": "spins opposed in all of the Co2–Co2 pairs at 2.60 Å, none of the Co1–Co1 pairs at 2.79 Å and none of the Co1–Co2 pairs at 2.94 Å", "energy_meV_per_magnetic_atom": 15.2}, {"order": "spins opposed in none of the Co2–Co2 pairs at 2.60 Å, half of the Co1–Co1 pairs at 2.79 Å and none of the Co1–Co2 pairs at 2.94 Å", "energy_meV_per_magnetic_atom": 16.5}]}, "ground_state": {"method": "r²SCAN", "program": "dft", "energy_above_hull_meV_per_atom": 10}, "notes_on_the_results": {"notes": ["By their coarse meshes of k-points, the list's energies can be several meV off.", "This is the lowest state found from 15 collinear starts. The list's distances and energies, per Co, are from rougher runs with fewer k-points, on the structure relaxed from parallel spins. With the two compared states relaxed and with the full k-points, the best other state lies 13.3 meV per Co higher. The list leaves out further states, from +21 up."]}}